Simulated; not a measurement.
{"property": "adsorption energy", "adsorbate": "AlMe3", "adsorbate_name": "trimethylaluminium", "adsorbate_formula": "C3H9Al", "surface": "bare Ta(110)", "series": ["Adsorption of the methylaluminium chlorides on bare Ta(110), changing the number of Cl", "Adsorption of compounds of Al on bare Ta(110), changing the ligands", "Adsorption of the compounds MMe3 on bare Ta(110), changing the central atom M", "Adsorption of AlMe3 on the close-packed faces of bare metals, changing the metal"], "definition": "The energy of the slab with one adsorbate, less those of the relaxed clean slab and the free adsorbate, so that a negative one means binding. It has no zero-point, thermal or spin–orbit term.", "method": "Plane-wave PAW DFT in our DFT code, with a dipole correction and Gaussian smearing of 0.2 eV, extrapolated to none. r²SCAN+rVV10 relaxed the slabs at a cutoff of 570 eV with a shifted 3×3 mesh. rev-vdW-DF2 and vdW-DF2 each relaxed the lowest structure and its references again, with no search of its own (so a looser form may be lower in it) and with the slab scaled to its own lattice, at 510 eV (570 for vdW-DF2). VASP 6.6.1 repeated the main single points at 600 eV, from two starts of the spins and with a free moment. Its slabs had real-space projectors, and each of their starts began with a rough run in RPBE. The free adsorbate is in a box, at Γ with 0.01 eV of smearing, relaxed from a conformer that the learned potential OrbMol chose. Our DFT code's cutoffs are the middle of a smooth edge, and its single points have its search for lower electronic states. The slab's runs have no spin.", "slab": "The slab was cut from the bulk crystal, with 4 atomic layers. The lowest 2 are held at the bulk's places. Its cell has 64 Ta, and one adsorbate on one side, which is 0.81 per nm².", "search": "The learned potential PET-MAD with D3 and another learned potential proposed poses from 240 starts and 48 further moves. DFT took a few steps in 10 trials, and went on to relax 5. The search was for the whole molecule, and didn't look for its reactions, whose products may lie much lower. Starts were put in contact, so a barrier may lie between the gas and a structure here.", "known_errors": "Against 16 measured energies of NH₃ and small organic molecules on Cu, Ag, Au and Pt, r²SCAN+rVV10 failed our check. It missed them by 0.22 eV on average (31% of their mean), always binding too strongly, and changes between like cases by 0.22 eV (42%). The other methods' errors in the energies were 11% in rev-vdW-DF2, 34% in vdW-DF2 and 55% in RPBE (4 cases). None of those adsorbates had Al. Against the RPA on its own structures, on Cu, Ru, Mo and TiN, r²SCAN+rVV10 bound molecules more strongly by 0.42 eV on average (44%, in 38 cases), and atoms and radicals by 0.45 eV (12%, in 17). rev-vdW-DF2 did so by 21% and 13%. In 70 random cases, two searches that were at least as thorough as this one differed by over 0.05 eV in five (by up to 1.2 eV, or about 50%), and in a sixth only one of them found a minimum with the molecule whole. So a lower structure is missed in a few per cent or more. In 25 cases, 1.3 to 2 times the area moved the energy by 0.02 eV on average (1%), and 0.19 at most. On ten metallic faces two more held layers moved CO's and O's energies by 0.06 eV on average (2%), and by 0.13 at most.", "notes": ["The energies count from a single molecule, but its vapour can be largely dimers or larger clusters, from which it would bind less strongly."], "adsorption_energy_eV": {"r²SCAN+rVV10": -2.14, "rev-vdW-DF2": -1.73, "vdW-DF2": -0.78, "r²SCAN+rVV10 in VASP": -2.16}, "agreement": "The 3 functionals agree on the sign. They span 1.36 eV, or 64% of r²SCAN+rVV10's value.", "the_same_from_half_of_Al2Me6_eV": {"r²SCAN+rVV10": -1.58, "rev-vdW-DF2": -1.29, "vdW-DF2": -0.57, "r²SCAN+rVV10 in VASP": -1.59}, "lower_product_from_another_start": {"about": "So in r²SCAN+rVV10 the whole adsorbate is at best metastable. The barrier to this wasn't calculated and may be high, and other products may lie lower.", "binding": "It is split into C2H5Al (bonded to the surface's Ta), H (bonded to the surface's Ta) and CH3 (bonded to the surface's Ta). Within the adsorbate 1 Al–C and 1 C–H bonds opened.", "energy_from_the_same_zero_eV": {"r²SCAN+rVV10": -4.01, "rev-vdW-DF2": -3.27, "vdW-DF2": -1.87}}, "log10_of_the_desorption_rate_per_s": {"about": "Only an estimate, which takes the binding energy for the barrier. Its prefactor of 1e16 per second is assumed, and could be off by two or three powers of ten. Each 0.1 eV of error in the energy is about another, and r²SCAN+rVV10 mostly binds too strongly, so the true rate is probably higher, and may lie outside the range. A reaction may come first.", "150 °C": {"r²SCAN+rVV10": -9, "range_over_the_functionals": [-9, 7]}, "300 °C": {"r²SCAN+rVV10": -3, "range_over_the_functionals": [-3, 9]}}, "in_r²SCAN+rVV10": {"geometry": {"about": "A bond here is a distance within 0.4 Å of the sum of two covalent radii, or 0.3 Å with H.", "binding": "2 of its C are each bonded to 1 Ta of the surface; its Al is bonded to 3 Ta of the surface; 2 of its H are each bonded to 1 Ta of the surface.", "bonds_to_the_surface": {"adsorbate C (which had bonds to 1 Al and 3 H) to surface Ta": {"ang": [2.34, 2.41], "bond_index_ICOBI": [0.41, 0.35]}, "adsorbate Al (which had bonds to 3 C) to surface Ta": {"ang": [2.8, 2.81, 2.89], "bond_index_ICOBI": [0.26, 0.26, 0.34]}, "adsorbate H (which had bonds to 1 C) to surface Ta": {"ang": [2.15, 2.2], "bond_index_ICOBI": [0.07, 0.06]}}, "height_of_its_lowest_Al_over_the_outermost_Ta_ang": 2.37, "its_most_changed_bonds_free_and_adsorbed_ang": {"Al–C": [[1.953, 2.122], [1.953, 2.086], [1.953, 1.962]], "C–H": [[1.092, 1.132], [1.092, 1.123], [1.095, 1.092], [1.095, 1.092]]}, "angles_free_and_adsorbed_deg": {"at its bonded Al": [[120.0, 120.0, 120.0], [100.8, 107.5, 108.0]]}, "largest_move_in_the_slab_but_for_H_ang": {"Ta": 0.33}, "shortest_distance_to_its_periodic_images_ang": 6.49}, "parts_of_the_energy_eV": {"straining_the_slab": 0.55, "straining_the_adsorbate": 1.65, "between_its_periodic_images_without_the_slab": 0.0, "joining_the_two_in_those_shapes": -4.34}, "rVV10's_term_within_the_whole_eV": -0.46, "bader_charges_e": {"net_on_the_adsorbate's_atoms": -0.52, "at_its_closest_bonds_before_and_after": {"adsorbate C (which had bonds to 1 Al and 3 H)": [-0.75, -0.79], "adsorbate Al (which had bonds to 3 C)": [2.35, 1.75], "adsorbate H (which had bonds to 1 C)": [-0.01, -0.06], "surface Ta": [-0.13, 0.27]}}, "dipole_of_the_free_adsorbate_debye": 0.0, "work_function_clean_and_covered_eV": [4.98, 4.39], "d_band_centre_of_the_clean_site_from_the_fermi_level_eV": {"Ta": 1.24}, "other_relaxed_structures": [{"binding": "Its Al is bonded to 3 Ta of the surface; 2 of its C are each bonded to 1 Ta of the surface; 2 of its H are each bonded to 1 Ta of the surface.", "closest_bonds": ["adsorbate Al (which had bonds to 3 C) to surface Ta, 2.82 Å", "adsorbate Al (which had bonds to 3 C) to surface Ta, 2.82 Å"], "energy_from_the_same_zero_eV": -2.02}], "structure": {"about": "In Å, from the slab's nearest atom, with z along the outward normal.", "cell_ang": [[11.41, 0.0, 0.0], [-3.803, 10.757, 0.0], [0.0, 0.0, 28.0]], "adsorbate": ["Al -1.39 1.15 2.15", "C -3.09 -0.09 2.42", "H -3.34 0.55 3.27", "H -2.85 -1.08 2.80", "H -4.09 -0.19 1.92", "C -1.30 2.39 3.67", "H -2.17 3.05 3.69", "H -0.41 3.02 3.61", "H -1.26 1.85 4.62", "C 0.15 -0.24 2.39", "H -0.34 -1.00 3.02", "H 0.86 -0.87 1.77", "H 0.83 0.34 3.02"], "nearest_atoms_of_the_slab": ["Ta 0.00 0.00 0.00", "Ta -2.90 0.00 0.09", "Ta -5.76 -0.03 -0.29", "Ta 0.96 -2.78 -0.25", "Ta -0.99 2.65 -0.28", "Ta 2.86 -0.04 -0.25", "Ta -4.80 -2.74 -0.28", "Ta -3.86 2.68 -0.24", "Ta -1.97 -2.68 -0.31", "Ta 3.79 -2.75 -0.24"]}}, "as_the_other_functionals_relaxed_it": {"rev-vdW-DF2": {"lattice_longer_by_percent": 0.2, "binding": "Its Al is bonded to 3 Ta of the surface; 2 of its C are each bonded to 1 Ta of the surface; 2 of its H are each bonded to 1 Ta of the surface.", "bond_from_its_Al_to_Ta_ang": 2.81}, "vdW-DF2": {"lattice_longer_by_percent": 2.7, "binding": "Its Al is bonded to 3 Ta of the surface; 2 of its C are each bonded to 1 Ta of the surface; 2 of its H are each bonded to 1 Ta of the surface.", "bond_from_its_Al_to_Ta_ang": 2.89}}, "orbital_levels_from_the_vacuum_eV": {"about": "An empty level within 1.2 eV of the vacuum is left out.", "r²SCAN+rVV10": {"free_adsorbate": {"highest_filled": -6.51}}}, "runs_below": "They are those on the slab with its adsorbate, and any that ran out of memory. The references' had like inputs, and are left out with their warnings. The first steps were stopped after six on purpose, which our DFT code can call a failure.", "run_times": ["relaxations with a learned potential, and not DFT (77 atoms): 28 s on one shared H100.", "search for poses with the learned potential PET-MAD-S 1.6.0 and D3 (77 atoms): 439 s on 16 vCPUs (Intel Xeon).", "run in our DFT code that needed more memory, 16 runs: 50 to 841 s each on 8 vCPUs (AMD EPYC).", "r²SCAN+rVV10 first steps from several poses in our DFT code, 3 runs (77 atoms): 1,381 to 2,851 s each on 16 vCPUs (AMD EPYC, Intel Xeon).", "r²SCAN+rVV10 relaxation in our DFT code, 4 runs (77 atoms): 622 to 2,440 s each on 16 vCPUs (AMD EPYC).", "r²SCAN+rVV10 single point in our DFT code, 3 runs (77 atoms): 638 to 981 s each on 16 vCPUs (AMD EPYC).", "rev-vdW-DF2 relaxation in our DFT code, 2 runs (77 atoms): 805 to 1,010 s each on 16 vCPUs (AMD EPYC).", "rev-vdW-DF2 single point in our DFT code, 2 runs (77 atoms): 159 to 169 s each on 16 vCPUs (AMD EPYC).", "vdW-DF2 relaxation in our DFT code, 2 runs (77 atoms): 973 to 1,734 s each on 16 vCPUs (AMD EPYC).", "vdW-DF2 single point in our DFT code, 2 runs (77 atoms): 161 to 211 s each on 16 vCPUs (AMD EPYC)."]}